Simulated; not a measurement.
{"formula": "IrPt3B2", "space_group": "C2/m", "property": "Bader charges", "method": {"name": "r²SCAN, with Bader's analysis of the density", "program": "our DFT code", "known_error": "In our tests on over 100 crystals, our DFT code's and VASP's mean charges of an element differed by 0.01 e in the median, and by about 0.3 e at most, in perchlorates, where our DFT code's match a calculation with all the electrons."}, "notes": ["Sites are numbered by element in the order of the structure's list, and are given only where an element's atoms differ by 0.05 e or more.", "A Bader charge is not an oxidation state: in a salt it's usually smaller, and in an alloy it also counts how the atoms share the space.", "Our own script averages the atoms' charges, and gives any maximum of the density on a bond between two like atoms of a non-metal or metalloid to those atoms.", "Electrons between the atoms, as in an electride, count as an atom's unless the density has a maximum there.", "The values leave out spin–orbit coupling."], "caution": "The crystal's structure or ground state is in some doubt; see the notes after the results.", "structure": {"cell": {"a": 12.35, "b": 3.447, "c": 7.913, "beta": 113.1}, "sites": [["Ir", "4i", 0.07, 0, 0.1859], ["Pt", "4i", 0.1798, 0, 0.5535], ["Pt", "4i", 0.2978, 0, 0.9206], ["Pt", "4i", 0.4379, 0, 0.3027], ["B", "4i", 0.1109, 0, 0.9253], ["B", "4i", 0.3731, 0, 0.6441]], "relaxed_in": "r²SCAN", "starting_structure": "a calculated one from the Alexandria database"}, "values": {"mean_charges_e": {"Ir": -0.28, "Pt": -0.22, "B": 0.47}, "charges_of_unlike_sites_e": {"Pt1": -0.23, "Pt2": -0.29, "Pt3": -0.14}, "mean_basin_volumes_Å3": {"Ir": 15.9, "Pt": 16.7, "B": 5.8}}, "ground_state": {"method": "r²SCAN", "program": "our DFT code", "energy_above_hull_meV_per_atom": 43, "magnetic_order": "none"}, "notes_on_the_results": {"notes": ["The remaining notes are on the crystal's structure and ground state.", "Started from a learned potential's guess instead, DFT relaxes the crystal into another form, with space group C2/m and 13.02 Å³ per atom, which is 21 meV per atom lower, and which the energy above the hull doesn't count."]}, "run_times": {"this_property": ["Our DFT code, r²SCAN single point with Bader charges (12 atoms, 756 k-points): 25 s on 16 vCPUs (AMD EPYC)."]}}